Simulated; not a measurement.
{"formula": "CeO2", "space_group": "Fm-3m", "property": "a dopant's or impurity's charge states, levels and formation energy", "of": {"defect": "interstitial Ag"}, "series": ["Guests between the atoms in CeO2 (Fm-3m)", "Ag between the atoms in different crystals"], "results": {"r²SCAN": {"method": {"name": "r²SCAN supercell at one k-point, searched from several starting structures in PBEsol, corrected for its size, and set against HSE06's band edges, with the energies of the states that are stable or nearly so from a larger supercell of 117 atoms", "program": "VASP 6.6.1 for the supercells and the alignment of the band edges, and our DFT code for the host's permittivities, gap in HSE06 and competing phases, with our own scripts for the search, the relaxations and the size correction", "known_error": "As it's run here, against 10 measured levels of interstitials (all in Si or Ge), this method was 0.08 eV off on average, or 7% of the gap (18% at worst), where guessing mid-gap is 27% off. Any that it didn't find in the gap (2) count as at its edge. That passed our mark. As it's run here, against 33 measured levels of 4d and 5d metals on a site (21 in Si or Ge), this method was 0.18 eV off on average, or 14% of the gap (35% at worst), and mostly too high, where guessing mid-gap is 26% off. Any that it didn't find in the gap (5) count as at its edge. That passed our mark. The tests of the method as it's run here weren't blind: the calculation, and our rules for which values count, were refined after results on those cases had been seen, though nothing was fitted to them. Formation energies were checked only for 8 interstitial 3d metals in Si, and were 0.43 eV (16%) from measured ones on average, and mostly too low.", "formation_energies": "They are VASP's, all lowered by 0.04 eV, which is our DFT code's difference from it on single points at a charge of +1, each with its own elements. That is because VASP's PAW files here are lighter."}, "values": {"host_band_gap_in_HSE06_eV": 3.63, "stable_charges": [3, 2, 1], "further_charges_may_be_stable": true, "transition_levels": [{"charges": "+3/+2", "above_valence_band_eV": 0.71, "below_conduction_band_eV": 2.91}, {"charges": "+2/+1", "above_valence_band_eV": 0.98, "below_conduction_band_eV": 2.65}], "formation_energy_with_fermi_level_at_valence_band_top_eV": {"+3": -0.68, "+2": 0.04, "+1": 1.02}, "formation_energy_with_fermi_level_in_mid_gap_eV": 2.83, "growth_for_these_energies": {"favours_the_defect": "most", "chemical_potentials_from_elements_at_0_K_eV": {"Ag": 0.0}, "in_equilibrium_with": ["elemental Ag"]}, "unpaired_electrons": {"+3": null, "+2": 1, "+1": 0}, "capture_of_a_carrier": {"charge_before": 2, "captures": "electron", "zero_phonon_line_eV": 2.65, "relaxation_energy_eV": 0.57, "mean_phonon_energy_meV": 47, "huang_rhys_factor": 12.2, "classical_barrier_to_nonradiative_capture_eV": 1.9, "emission_peak_if_radiative_eV": 2.08, "emission_width_at_300_K_eV": 0.45}}, "bader_charges": {"method": "Bader's partition of r²SCAN's density in our DFT code, on VASP's structures and spins, in units of e. They are usually much smaller than formal charges.", "by_the_cell's_charge": {"+3": {"guest": 0.97, "nearest_neighbours": [{"element": "O", "count": 8, "mean_charge": -1.11, "in_the_perfect_crystal": -1.2}]}, "+2": {"guest": 0.85, "nearest_neighbours": [{"element": "O", "count": 8, "mean_charge": -1.15, "in_the_perfect_crystal": -1.2}]}, "+1": {"guest": 0.65, "nearest_neighbours": [{"element": "Ce", "count": 6, "mean_charge": 2.37, "in_the_perfect_crystal": 2.41}, {"element": "O", "count": 8, "mean_charge": -1.19, "in_the_perfect_crystal": -1.2}]}}}, "second_code": {"method": "Our DFT code repeated the stable states in r²SCAN as single points on VASP's structures and spins, with its own PAW files and its own energies of the elements. It then searched each for a lower electronic state, with the spin free and the atoms held. The structures, the band edges, any change in a larger supercell and any hydrogen-like estimate are taken from the first calculation, so those aren't checked. For a localised carrier only the closed shell at its structure was repeated, since its energy is taken from that.", "levels_above_valence_band": {"(+3/+2)": {"VASP_eV": 0.71, "dft_eV": 0.76, "difference_as_percent_of_the_gap": 1.1}, "(+2/+1)": {"VASP_eV": 0.98, "dft_eV": 1.01, "difference_as_percent_of_the_gap": 0.7}}, "formation_energy_from_the_elements_in_mid_gap": {"VASP_eV": 2.87, "dft_eV": 2.83, "difference_as_percent": -1.3}, "search_by_charge": {"+3": "It found no state more than 0.05 eV lower.", "+2": "It found no state more than 0.05 eV lower.", "+1": "It found no state more than 0.05 eV lower."}}, "g0w0": {"method": "Our DFT code ran G₀W₀ from r²SCAN, without spin–orbit coupling, on the host's own cell, with a k-mesh of 4×4×4, and on the defect's closed shells, with the supercell's 60 sites and one k-point. A closed shell's quasiparticle gives the level with the atoms held, and our own code corrects that for the cell's size, taking its charge as a point. VASP's energy of the relaxation that follows is added where an electron leaves, and subtracted where one arrives. A level that takes several electrons at once is the mean of its steps. These levels weren't converged in the cell's size or checked against measurements, and a d or f level can depend strongly on the functional from which G₀W₀ starts.", "host's_gap_eV": 3.35, "levels": {"(+2/+1)": {"r²SCAN's_level_as_percent_of_HSE06's_gap": 27, "G₀W₀'s_level_above_its_valence_band_eV": 0.65, "as_percent_of_its_gap": 19, "steps": [{"from_charge": 1, "to_charge": 2, "G₀W₀'s_level_with_the_atoms_held_eV": 0.06, "r²SCAN's_relaxation_energy_eV": 0.55, "change_in_a_larger_supercell_eV": 0.04}]}}}}, "HSE06": {"method": {"name": "HSE06 supercell at one k-point, with the atoms relaxed from where r²SCAN left them after a search in PBEsol, and corrected for its size, with r²SCAN's changes of energy in a larger supercell of 117 atoms", "program": "Our DFT code, after the semilocal runs in VASP 6.6.1, with our own scripts for the search, the relaxations and the size correction", "known_error": "As it's run here, against 9 measured levels of interstitials (all in Si or Ge), this method was 0.13 eV off on average, or 12% of the gap (28% at worst), where guessing mid-gap is 26% off. Any that it didn't find in the gap (2) count as at its edge. That missed our pass mark, since it lacked over a fifth of the levels. It gave no value for 1 more. As it's run here, against 33 measured levels of 4d and 5d metals on a site (21 in Si or Ge), this method was 0.12 eV off on average, or 10% of the gap (32% at worst), and mostly too high, where guessing mid-gap is 26% off. Any that it didn't find in the gap (6) count as at its edge. That passed our mark. The tests of the method as it's run here weren't blind: the calculation, and our rules for which values count, were refined after results on those cases had been seen, though nothing was fitted to them."}, "values": {"host_band_gap_eV": 3.63, "stable_charges": null, "transition_levels": [{"charges": "+3/+2", "above_valence_band_eV": 0.92, "below_conduction_band_eV": 2.71}, {"charges": "+2/+1", "above_valence_band_eV": 0.95, "below_conduction_band_eV": 2.67}, {"charges": "+1/0", "above_valence_band_eV": null, "below_conduction_band_eV": null}, {"charges": "0/-1", "above_valence_band_eV": null, "below_conduction_band_eV": null}], "capture_of_a_carrier": {"charge_before": 2, "captures": "electron", "zero_phonon_line_eV": 2.67, "relaxation_energy_eV": 0.73, "mean_phonon_energy_meV": 52, "huang_rhys_factor": 13.9, "classical_barrier_to_nonradiative_capture_eV": 1.3, "emission_peak_if_radiative_eV": 1.95, "emission_width_at_300_K_eV": 0.53}}}, "DD-RSH-CAM": {"method": {"name": "DD-RSH-CAM supercell at one k-point, with the atoms relaxed from where r²SCAN left them after a search in PBEsol, and corrected for its size, with r²SCAN's changes of energy in a larger supercell of 117 atoms", "program": "Our DFT code, after the semilocal runs in VASP 6.6.1, with our own scripts for the search, the relaxations and the size correction", "known_error": "As it's run here, against 9 measured levels of interstitials (all in Si or Ge), this method was 0.23 eV off on average, or 20% of the gap (54% at worst), and mostly too high, where guessing mid-gap is 26% off. Any that it didn't find in the gap (2) count as at its edge. That missed our pass mark, since it lacked over a fifth of the levels. It gave no value for 1 more. As it's run here, against 31 measured levels of 4d and 5d metals on a site (21 in Si or Ge), this method was 0.17 eV off on average, or 13% of the gap (32% at worst), and mostly too high, where guessing mid-gap is 25% off. Any that it didn't find in the gap (6) count as at its edge. That passed our mark. It gave no value for 2 more. The tests of the method as it's run here weren't blind: the calculation, and our rules for which values count, were refined after results on those cases had been seen, though nothing was fitted to them."}, "values": {"host_band_gap_eV": 5.13, "stable_charges": null, "transition_levels": [{"charges": "+3/+2", "above_valence_band_eV": 1.12, "below_conduction_band_eV": 4.02}, {"charges": "+2/+1", "above_valence_band_eV": 1.19, "below_conduction_band_eV": 3.94}, {"charges": "+1/0", "above_valence_band_eV": null, "below_conduction_band_eV": null}, {"charges": "0/-1", "above_valence_band_eV": null, "below_conduction_band_eV": null}]}}}, "agreement": "This defect has no settled list of stable charges in HSE06 or DD-RSH-CAM, so the functionals aren't compared on those, or on whether it has donor or acceptor levels. Of the levels that can be compared, (+3/+2) differs most: r²SCAN, HSE06 and DD-RSH-CAM put it 20%, 25% and 22% of the way up their gaps, and differ by 5% of the gap. Levels that aren't settled in HSE06 and DD-RSH-CAM are left out of this comparison, and may differ more. These results aren't independent: the hybrids start from r²SCAN's structures and spins, or from each other's, and try no other charge, and r²SCAN takes HSE06's band edges. At a charge of +3 their spins differ, with a net moment of 2 μB in r²SCAN, 0 μB in HSE06 and 0 μB in DD-RSH-CAM.", "formation_energy_from_the_elements_in_mid_gap": {"about": "The guest comes from its element at 0 K, and any atom that it replaces returns to its own, so no compound limits their chemical potentials. The Fermi level is in the middle of HSE06's gap, and each method has its own lowest charge there. The elements have r²SCAN's structures and magnetic orders in each method, but for weak moments and moves worth under 0.05 eV, and any change that r²SCAN found in a larger supercell is added in each. Unless it's noted otherwise, the r²SCAN and rev-vdW-DF2 values are VASP's, shifted by our DFT code's difference from it on single points in r²SCAN. The HSE06 value comes from the same code and supercells as its levels, with no dispersion forces. The rev-vdW-DF2 value comes from single points in VASP on r²SCAN's structures and spins, at each charge within 0.5 eV of the lowest in r²SCAN. HSE06's and rev-vdW-DF2's formation energies haven't been checked against measurements.", "r²SCAN": {"program": "VASP, shifted towards our DFT code", "charge": 1, "energy_eV": 2.83}, "HSE06": {"no_value": "It isn't settled in this method."}, "rev-vdW-DF2": {"program": "VASP, shifted towards our DFT code", "charge": 1, "energy_eV": 2.94}, "agreement": {"on_the_sign": "they agree", "spread_eV": 0.11, "spread_as_percent_of_the_mean_size": 4}}, "explaining_quantities": {"about": "These are for the first supercell, and the charges that came out stable, except those whose energy is only an estimate. Each functional relaxes from the last one's structure, and stops once it's predicted to gain under 8 meV more (16 in r²SCAN, after its first step), so distances may be a few hundredths of an Å off its own minimum, or still the last one's. One k-point can split bonds that should be equal, by as much as 6% for a soft centre in a narrow gap, and so a splitting of that size doesn't show a real distortion. A guest's move off its site may be false too. Orbitals are Kohn–Sham ones at the supercell's one k-point, which misses the band edges, and count from that functional's own valence-band top with no correction for the cell's charge, so they aren't transition levels. The nearest atoms needn't all be bonded.", "host_band_edges_on_r²SCAN's_structure_with_the_mean_potentials_aligned": {"r²SCAN": {"valence_band_top_eV": 0.0, "conduction_band_bottom_eV": 2.16}, "HSE06": {"valence_band_top_eV": -0.56, "conduction_band_bottom_eV": 3.07}}, "host_static_permittivity_in_r²SCAN_principal_values": [28.2, 28.2, 28.2], "r²SCAN": {"moments_and_shares": "within VASP's atomic spheres", "by_charge": {"+3": {"is_settled": false, "no_atom_moved_in_this_functional": true, "nearest_atoms_Å": {"O": [2.25, 2.25, 2.26, 2.26, 2.26, 2.26, 2.48, 2.48]}, "largest_move_of_a_host_atom_Å": 0.19, "the_cell's_moment_μB": 2, "moment_on_the_guest_μB": 0.46, "highest_filled_orbital": {"eV": -0.02, "percent_on_the_guest": 15}, "lowest_empty_orbital": {"eV": 0.62, "percent_on_the_guest": 28}}, "+2": {"no_atom_moved_in_this_functional": true, "nearest_atoms_Å": {"O": [2.17, 2.17, 2.38, 2.38, 2.42, 2.42, 2.42, 2.42]}, "largest_move_of_a_host_atom_Å": 0.18, "the_cell's_moment_μB": 1, "moment_on_the_guest_μB": 0.3, "highest_filled_orbital": {"eV": 0.13, "percent_on_the_guest": 23}, "lowest_empty_orbital": {"eV": 0.76, "percent_on_the_guest": 33}}, "+1": {"no_atom_moved_in_this_functional": true, "nearest_atoms_Å": {"O": [2.39, 2.39, 2.39, 2.39, 2.39, 2.4, 2.4, 2.4], "Ce": [2.86, 2.87, 2.87, 2.87]}, "largest_move_of_a_host_atom_Å": 0.15, "the_cell's_moment_μB": 0, "highest_filled_orbital": {"eV": 0.34, "percent_on_the_guest": 34}, "lowest_empty_orbital": {"eV": 2.14, "percent_on_the_guest": 1}}, "0": {"is_settled": false, "nearest_atoms_Å": {"O": [2.4, 2.4, 2.4, 2.4, 2.41, 2.41, 2.41, 2.41], "Ce": [2.84, 2.87, 2.87, 2.87]}, "largest_move_of_a_host_atom_Å": 0.16, "percent_of_the_trapped_carrier_on_the_guest": 1}}}, "HSE06": {"moments_and_shares": "Hirshfeld's and Voronoi's, in our DFT code", "by_charge": {"+3": {"is_settled": false, "nearest_atoms_Å": {"O": [2.02, 2.02, 2.04, 2.04]}, "largest_move_of_a_host_atom_Å": 0.35, "the_cell's_moment_μB": 0, "highest_filled_orbital": {"eV": -0.03, "percent_on_the_guest": 12}, "lowest_empty_orbital": {"eV": 2.22, "percent_on_the_guest": 31}}, "+2": {"is_settled": false, "nearest_atoms_Å": {"O": [2.16, 2.16, 2.39, 2.39, 2.43, 2.43, 2.43, 2.43]}, "largest_move_of_a_host_atom_Å": 0.2, "the_cell's_moment_μB": 1, "moment_on_the_guest_μB": 0.34, "highest_filled_orbital": {"eV": 0.14, "percent_on_the_guest": 16}, "lowest_empty_orbital": {"eV": 1.8, "percent_on_the_guest": 34}}, "+1": {"is_settled": false, "nearest_atoms_Å": {"O": [2.41, 2.41, 2.41, 2.41, 2.41, 2.41, 2.41, 2.41], "Ce": [2.88, 2.88, 2.89, 2.88]}, "largest_move_of_a_host_atom_Å": 0.17, "the_cell's_moment_μB": 0, "highest_filled_orbital": {"eV": 0.27, "percent_on_the_guest": 26}, "lowest_empty_orbital": {"eV": 3.59, "percent_on_the_guest": 2}}, "0": {"is_settled": false, "nearest_atoms_Å": {"O": [2.41, 2.41, 2.42, 2.42, 2.42, 2.42, 2.43, 2.43], "Ce": [2.86, 2.88, 2.88, 2.88]}, "largest_move_of_a_host_atom_Å": 0.17, "the_cell's_moment_μB": 1, "moment_on_the_guest_μB": 0.01, "highest_filled_orbital": {"eV": 2.78, "percent_on_the_guest": 1}, "lowest_empty_orbital": {"eV": 3.62, "percent_on_the_guest": 2}}, "-1": {"is_settled": false, "nearest_atoms_Å": {"O": [2.43, 2.43, 2.43, 2.43, 2.44, 2.44, 2.44, 2.44], "Ce": [2.88, 2.88, 2.88, 2.88]}, "largest_move_of_a_host_atom_Å": 0.16, "the_cell's_moment_μB": 0, "highest_filled_orbital": {"eV": 2.71, "percent_on_the_guest": 1}, "lowest_empty_orbital": {"eV": 3.62, "percent_on_the_guest": 2}}}}, "DD-RSH-CAM": {"moments_and_shares": "Hirshfeld's and Voronoi's, in our DFT code", "by_charge": {"+3": {"is_settled": false, "nearest_atoms_Å": {"O": [2.01, 2.01, 2.02, 2.02]}, "largest_move_of_a_host_atom_Å": 0.36, "the_cell's_moment_μB": 0, "highest_filled_orbital": {"eV": -0.03, "percent_on_the_guest": 11}, "lowest_empty_orbital": {"eV": 2.88, "percent_on_the_guest": 32}}, "+2": {"is_settled": false, "nearest_atoms_Å": {"O": [2.15, 2.15, 2.4, 2.4, 2.44, 2.44, 2.44, 2.44]}, "largest_move_of_a_host_atom_Å": 0.21, "the_cell's_moment_μB": 1, "moment_on_the_guest_μB": 0.33, "highest_filled_orbital": {"eV": 0.12, "percent_on_the_guest": 13}, "lowest_empty_orbital": {"eV": 2.42, "percent_on_the_guest": 34}}, "+1": {"is_settled": false, "nearest_atoms_Å": {"O": [2.41, 2.41, 2.41, 2.41, 2.41, 2.41, 2.41, 2.41], "Ce": [2.88, 2.88, 2.89, 2.89]}, "largest_move_of_a_host_atom_Å": 0.17, "the_cell's_moment_μB": 0, "highest_filled_orbital": {"eV": 0.18, "percent_on_the_guest": 21}, "lowest_empty_orbital": {"eV": 4.99, "percent_on_the_guest": 5}}, "0": {"is_settled": false, "nearest_atoms_Å": {"O": [2.42, 2.42, 2.42, 2.42, 2.43, 2.43, 2.43, 2.43], "Ce": [2.86, 2.88, 2.88, 2.88]}, "largest_move_of_a_host_atom_Å": 0.17, "the_cell's_moment_μB": 1, "moment_on_the_guest_μB": 0.01, "highest_filled_orbital": {"eV": 1.88, "percent_on_the_guest": 1}, "lowest_empty_orbital": {"eV": 5.0, "percent_on_the_guest": 6}}, "-1": {"is_settled": false, "nearest_atoms_Å": {"O": [2.43, 2.43, 2.43, 2.43, 2.44, 2.44, 2.44, 2.44], "Ce": [2.87, 2.87, 2.88, 2.88]}, "largest_move_of_a_host_atom_Å": 0.16, "the_cell's_moment_μB": 0, "highest_filled_orbital": {"eV": 1.86, "percent_on_the_guest": 1}, "lowest_empty_orbital": {"eV": 5.0, "percent_on_the_guest": 6}}}}}, "structure": {"host": {"relaxed_in": "r²SCAN", "relaxed_by": "our DFT code", "cell": {"a": 5.438}, "sites": [["Ce", "4a", 0, 0, 0], ["O", "8c", 0.25, 0.25, 0.25]], "starting_structure": "a measured one from the Crystallography Open Database"}, "defect_in_r²SCAN": {"supercell_vectors_Å": [[-2.719, 5.438, 8.156], [8.156, 5.438, 2.719], [-8.156, 5.438, -2.719]], "the_16_nearest_atoms_from_the_guest_by_charge_Å": {"+3, not settled": [["O", 1.32, 1.25, 1.33], ["O", -1.32, -1.25, -1.33], ["O", -1.32, 1.32, 1.26], ["O", 1.32, -1.32, -1.26], ["O", 1.28, 1.32, -1.31], ["O", -1.28, -1.32, 1.31], ["O", 1.42, -1.44, 1.44], ["O", -1.42, 1.44, -1.44], ["Ce", -0.01, 0.03, -2.9], ["Ce", 0.01, -0.03, 2.9], ["Ce", 2.9, -0.04, 0.04], ["Ce", -2.9, 0.04, -0.04], ["Ce", -0.03, 2.91, -0.03], ["Ce", 0.03, -2.91, 0.03], ["O", 1.36, 4.04, 1.36], ["O", -1.36, -4.04, -1.36]], "+2": [["O", 1.25, 1.24, 1.27], ["O", -1.25, -1.24, -1.27], ["O", 1.37, 1.35, -1.41], ["O", -1.37, -1.35, 1.4], ["O", -1.43, 1.39, 1.37], ["O", 1.43, -1.39, -1.37], ["O", 1.37, -1.43, 1.39], ["O", -1.38, 1.43, -1.39], ["Ce", 2.88, -0.04, -0.01], ["Ce", -0.03, 2.88, -0.03], ["Ce", 0.03, -2.88, 0.02], ["Ce", -2.89, 0.04, 0.01], ["Ce", 0.03, 0.03, -2.89], ["Ce", -0.04, -0.03, 2.89], ["O", 1.37, 4.03, 1.37], ["O", -1.38, -4.03, -1.37]], "+1": [["O", -1.37, 1.38, -1.39], ["O", -1.38, -1.38, 1.38], ["O", 1.38, 1.38, 1.39], ["O", -1.39, 1.37, 1.38], ["O", -1.37, -1.38, -1.39], ["O", 1.4, 1.38, -1.38], ["O", 1.39, -1.38, -1.38], ["O", 1.39, -1.38, 1.39], ["Ce", 0.01, 2.86, 0.0], ["Ce", -2.87, 0.0, -0.01], ["Ce", 0.0, -2.87, 0.0], ["Ce", 0.0, 0.0, 2.87], ["Ce", 0.01, 0.0, -2.87], ["Ce", 2.87, 0.0, 0.01], ["O", -1.36, 4.09, 1.35], ["O", -1.35, 4.09, -1.36]], "0, not settled": [["O", -1.42, 1.32, 1.41], ["O", 1.43, 1.32, -1.41], ["O", -1.41, 1.32, -1.43], ["O", 1.41, 1.32, 1.43], ["O", 1.39, -1.41, -1.37], ["O", -1.37, -1.42, -1.39], ["O", 1.37, -1.42, 1.39], ["O", -1.39, -1.42, 1.37], ["Ce", 0.0, 2.84, 0.0], ["Ce", 0.01, -0.03, -2.87], ["Ce", -2.87, -0.03, -0.01], ["Ce", -0.01, -0.03, 2.87], ["Ce", 2.87, -0.03, 0.01], ["Ce", 0.0, -2.88, 0.0], ["O", 1.36, -1.39, -4.09], ["O", -4.09, -1.39, -1.36]]}}}, "notes": {"on all the methods": ["Charges from +3 to −1 were calculated, in a supercell of 60 atoms whose images lie 10.2 Å apart. There, at one mean-value k-point, away from Γ, VASP relaxed 96 defect structures with PBEsol, and then, with r²SCAN, the best at each charge that the defect held. A relaxation stops, often at its first step in the second functional, once it is predicted to gain under 4 meV more in the first or 8 meV in the second (16 after its first step), and that gain is counted. One that runs out of steps may have up to 50 meV left. The size correction (after Kumagai and Oba) uses a static permittivity of 28. Of the structures in PBEsol, 80 began from random places, at charges of +3, +2, +1, 0 and −1. An earlier best structure at each such charge was also relaxed further in PBEsol, towards a tolerance of 0.2 meV. Where PBEsol left other forms near the best there, the lowest few were relaxed in r²SCAN too. That stage found no clearly lower state that is counted.", "No charge more positive than +3 was calculated, though it may reach one, so a level may be missing, and the formation energy too high.", "Only its likeliest places and some random ones were calculated, so a lower one may have been missed.", "A guest that takes a host atom's site, and leaves that atom between the others, can count as this defect too, but the search often misses such forms. The values aren't compared with those of the two as separate defects, which may cost less.", "Only the nearest neighbours are listed, so longer bonds may be left out.", "Every value leaves out spin–orbit coupling, which in r²SCAN narrows the host's gap by 0.07 eV (3%).", "The host was relaxed with its symmetry kept. On a coarser k-mesh that both codes took, VASP's gap with the supercell's PAW files differs from our DFT code's in HSE06 by −0.149 eV (−4.1%), and in DD-RSH-CAM by −0.248 eV (−4.8%). The conduction-band bottom is set by our DFT code's gap, so depths below it from VASP's cells would change by as much against VASP's own.", "DD-RSH-CAM's share of exact exchange comes from the electronic permittivity in r²SCAN, and wasn't made self-consistent. Fitted to the screening in the random-phase approximation on r²SCAN's bands, its inverse range is 1.46 Å⁻¹.", "The search can still miss a lower structure. In 91 settled defects of a random sample, twelve further random starting structures at each charge that they held lowered the least energy at some Fermi level by over 0.1 eV in 11, in r²SCAN's first supercell. The median of those falls was 0.4 eV (17% of the gap), and the largest 1.9 eV. Counting unstable charges too, 27 of 424 states fell by over 0.1 eV. This record's search had one more round than was tested there, and how often that still misses a structure wasn't measured.", "To scale any error here, 0.1 eV is 2.8% of this crystal's gap in HSE06. The tests and other runs of ours that the methods' notes cite mostly used earlier builds of the programs."], "on r²SCAN": ["Aligned by the mean electrostatic potential, HSE06's valence-band top lies 0.56 eV below r²SCAN's, and its conduction-band bottom 0.91 eV above r²SCAN's, whose gap is 2.16 eV with the supercell's settings. Unless it is said below, a deep level stays put while those edges move, so its depth changes by that edge's shift.", "With r²SCAN, VASP also relaxed the states that are stable or nearly so in a larger supercell, of 117 atoms whose images lie 12.8 Å apart, and corrected them likewise. That changed their energies by −0.08 eV at +3, −0.07 eV at +2, −0.03 eV at +1 and −0.03 eV at 0 with the electron trapped. The results include those changes, while the structures and the relaxation that follows a capture are the first cell's. Any other charge takes the change of the nearest one that was repeated without a trapped carrier. Counting from the valence-band top, the first cell alone gave (+3/+2) at 0.70 eV; (+2/+1) at 0.94 eV; (+1/0) at 3.23 eV. Not all of that is settled.", "It isn't known whether the defect can turn negative.", "At a charge of +1, it has 8 O at 2.39 Å and 6 Ce at 2.87 Å. At a charge of +2, with one unpaired electron and 63% of the atoms' spin on one Ag and two O, it has 8 O at 2.17 to 2.42 Å. At a charge of +3, with two unpaired electrons and 80% of the atoms' spin on one Ag and six O, it has 8 O at 2.25 to 2.48 Å. At a charge of 0 the defect has the localised electron. 83% of its orbital is on one Ce. The Ce's 8 bonds to O, of 2.28 to 2.46 Å, lengthen by 0.06 Å.", "At a charge of +2 the defect can capture an electron from the conduction-band bottom, which frees 2.65 eV. The atoms then move, by 2.1 amu^½ Å in mass-weighted distance, and give 0.57 eV to phonons, so the emission peaks at 2.08 eV. Of that relaxation, 0.18 eV is the correction for the cell's size, mostly for the ions' polarisation beyond it. The motion and its forces are only those within the cell. By the forces that set off that motion, the phonons' mean energy is 47 meV, and so the Huang–Rhys factor is 12. That makes the band 0.38 eV wide at half its height in the cold, and 0.45 eV at 300 K. The two states' parabolas cross 1.9 eV up, which is the classical barrier to capture without light. Any error in HSE06's gap passes into these energies. Stiff modes rule the phonons' mean energy, so the Huang–Rhys factor is a lower bound. This isn't the light of a transition within Ag's own d or f shells, which wasn't calculated. The electron is taken from its band's edge, though by this method it first traps itself in this crystal, by 0.25 eV, which would lower the zero-phonon line by as much. In our tests of an earlier version of this method in GaN, emission peaks were 0.15 to 0.9 eV too low, or 4 to 26% of its gap.", "Where Ag has a partly filled d or f shell, its levels are less sure, since r²SCAN misplaces such a shell. The spin isn't settled, since in the first supercell, with no unpaired electrons the charge of +3 lies only about 0.04 eV higher than with two. Much of the conduction-band bottom lies on Ce, whose 4f levels r²SCAN misplaces, so the defect's levels are less sure than usual.", "An electron traps itself beside it by 0.40 eV, and in the perfect crystal by 0.25 eV, so the defect hardly binds it, and the energy and levels at a charge of 0 aren't counted.", "These numbers aren't settled, and are only for information. With the Fermi level at the valence-band top, the formation energy came out at 4.25 eV at a charge of 0. A localised carrier's energy is from an orbital of the distorted cell without it, and moves with its band edge from r²SCAN to HSE06. Counted from the valence-band top, the runs put the level (+1/0) at 3.23 eV.", "With the Fermi level less than 0.23 eV above the valence-band top its energy is below zero, so it would form until it had pushed the Fermi level back.", "HSE06 often makes so wide a gap too narrow, by a few tenths of an eV or, in the widest, by over 2 eV, so levels may lie further from one edge or both than is given, and one just inside the true gap may be missed. The edges' error also passes into the formation energies of charged states, and of those with a shallow or localised carrier.", "The chemical potentials rest on energies at 0 K in r²SCAN, by our DFT code, of the elements, the host and any competing phases, each relaxed within its symmetry and searched for lower magnetic states in small cells. Those phases were picked from lists of known and predicted crystals by earlier calculations and learned potentials' estimates, so one may have been missed. Unmeasured cells that seem to be only the host with a little of the guest weren't counted."], "on HSE06": ["Our DFT code then relaxed the perfect cell and seven of the defect's structures in HSE06, on the same lattice. The perfect cell's atoms hardly moved. The valence-band top is the perfect cell's highest level, moved by HSE06's step from its k-point to the true top, and the gap of 3.6 eV is HSE06's by our DFT code.", "The study in r²SCAN has these doubts. An electron traps itself beside it by 0.40 eV, and in the perfect crystal by 0.25 eV, so the defect hardly binds it, and the energy and levels at a charge of 0 aren't counted. The hybrid started only from its structures, so a level beside a charge of 0 isn't settled here either.", "At each structure's end our DFT code searched for a lower electronic state, with the net spin free. The atoms were held in that search, so it can miss a state that is lower only once they have moved. At a charge of −1 the state that counts is that search's, with opposed moments and no net spin, and lies 0.88 eV below the state with no net spin from which the search began, which is part of its gain on relaxing.", "With r²SCAN, VASP also relaxed the states that are stable or nearly so in a larger supercell, of 117 atoms whose images lie 12.8 Å apart, and corrected them likewise. That changed their energies by −0.08 eV at +3, −0.07 eV at +2, −0.03 eV at +1 and −0.03 eV at 0. HSE06 wasn't run in that cell, and its energies at those charges are given the same changes. Any other charge takes the change of the nearest one that was repeated without a trapped carrier. Where its own electron is spread and not trapped, that state takes the change of the one without it.", "As the Fermi level rises through the gap, the defect's charge seems to go from +3 to +2, then +1, then 0, then −1. (+3/+2) lies 0.92 eV above the valence-band top and 2.71 eV below the conduction-band bottom. (+2/+1) lies 0.95 eV above the valence-band top and 2.67 eV below the conduction-band bottom. (+1/0) isn't settled, and came out 3.01 eV above the valence-band top and 0.61 eV below the conduction-band bottom. (0/−1) isn't settled, and came out 3.10 eV above the valence-band top and 0.53 eV below the conduction-band bottom.", "Counting from the valence-band top, the study from r²SCAN's energies, in the same gap, has (+3/+2) at 0.71 eV; (+2/+1) at 0.98 eV; (+1/0) at 3.23 eV. That study's energy at a charge of 0 isn't plain r²SCAN's, whose self-interaction tends to spread a carrier. The trapped electron's energy is taken from its orbital, as calculated in the same structure without that carrier. Not all of that study's levels are settled.", "At a charge of +1, it has 8 O at 2.41 Å and 6 Ce at 2.88 Å. At a charge of +2, with one unpaired electron and 69% of the atoms' spin on one Ag and two O, it has 8 O at 2.16 to 2.43 Å. At a charge of 0, with one unpaired electron and 88% of the atoms' spin on one Ce, it has 8 O at 2.42 Å and 6 Ce at 2.86 to 2.89 Å. At a charge of +3, it has 4 O at 2.03 Å. At a charge of −1, it has 8 O at 2.43 Å and 6 Ce at 2.88 Å.", "The defect's own relaxation in HSE06 gained 0.37 eV at +3, 0.03 eV at +2, 0.02 eV at +1, 0.33 eV at 0 and 0.96 eV at −1. With self-interaction taken out, the study in r²SCAN traps an electron 0.40 eV from the conduction-band bottom, at a charge of 0. Methods can differ by half an eV or more on such a carrier, even on one structure.", "At a charge of +2 the defect can capture an electron from the conduction-band bottom, which frees 2.67 eV. The atoms then move, by 2.5 amu^½ Å in mass-weighted distance, and give 0.73 eV to phonons, so the emission peaks at 1.95 eV. Of that relaxation, 0.18 eV is the correction for the cell's size, mostly for the ions' polarisation beyond it. The motion and its forces are only those within the cell. By the forces that set off that motion, the phonons' mean energy is 52 meV, and so the Huang–Rhys factor is 14. That makes the band 0.46 eV wide at half its height in the cold, and 0.53 eV at 300 K. The two states' parabolas cross 1.3 eV up, which is the classical barrier to capture without light. Any error in HSE06's gap passes into these energies. Stiff modes rule the phonons' mean energy, so the Huang–Rhys factor is a lower bound. This isn't the light of a transition within Ag's own d or f shells, which wasn't calculated. This hybrid's light, as it's calculated here, wasn't checked against measurement.", "Where Ag has a partly filled d or f shell, its levels are less sure, since its starting structures and spins come from semilocal functionals, and a hybrid too can misplace such a shell. Much of the conduction-band bottom lies on Ce, whose 4f levels r²SCAN misplaces, so the defect's levels are less sure than usual.", "No starting structure put a second electron into the first one's distortion, so a state with two may lie lower than any here, which would deepen its level or add one.", "The charge +2 is stable by only 0.01 eV, which is within this method's error, so it may not be stable at all. HSE06 often makes so wide a gap too narrow, by a few tenths of an eV or, in the widest, by over 2 eV, so levels may lie further from one edge or both than is given, and one just inside the true gap may be missed."], "on DD-RSH-CAM": ["Our DFT code then relaxed the perfect cell and seven of the defect's structures in DD-RSH-CAM, on the same lattice. The perfect cell's atoms hardly moved. The valence-band top is the perfect cell's highest level, moved by DD-RSH-CAM's step from its k-point to the true top, and the gap of 5.1 eV is DD-RSH-CAM's by our DFT code. DD-RSH-CAM's share of exact exchange falls from 100% at short range to 15% at long range, which is the inverse of the crystal's electronic permittivity, and is half way between at 0.3 Å. Where a band edge is made of f levels, DD-RSH-CAM's gap can be far too wide. In our tests of CeO₂ and ThO₂, whose f shells are empty, it is 5.0 and 7.3 eV, where HSE06 gives 3.6 and 6.1.", "The study in r²SCAN has these doubts. An electron traps itself beside it by 0.40 eV, and in the perfect crystal by 0.25 eV, so the defect hardly binds it, and the energy and levels at a charge of 0 aren't counted. The hybrid started only from its structures, so a level beside a charge of 0 isn't settled here either.", "At each structure's end our DFT code searched for a lower electronic state, with the net spin free. The atoms were held in that search, so it can miss a state that is lower only once they have moved. At a charge of −1 the state that counts is that search's, with opposed moments and no net spin, and lies 2.14 eV below the state with no net spin from which the search began, which is part of its gain on relaxing.", "With r²SCAN, VASP also relaxed the states that are stable or nearly so in a larger supercell, of 117 atoms whose images lie 12.8 Å apart, and corrected them likewise. That changed their energies by −0.08 eV at +3, −0.07 eV at +2, −0.03 eV at +1 and −0.03 eV at 0. DD-RSH-CAM wasn't run in that cell, and its energies at those charges are given the same changes. Any other charge takes the change of the nearest one that was repeated without a trapped carrier. Where its own electron is spread and not trapped, that state takes the change of the one without it.", "As the Fermi level rises through the gap, the defect's charge seems to go from +3 to +2, then +1, then 0, then −1. (+3/+2) lies 1.12 eV above the valence-band top and 4.02 eV below the conduction-band bottom. (+2/+1) lies 1.19 eV above the valence-band top and 3.94 eV below the conduction-band bottom. (+1/0) isn't settled, and came out 3.46 eV above the valence-band top and 1.68 eV below the conduction-band bottom. (0/−1) isn't settled, and came out 3.55 eV above the valence-band top and 1.58 eV below the conduction-band bottom.", "Counting from the valence-band top, the study from r²SCAN's energies, in HSE06's gap of 3.6 eV, has (+3/+2) at 0.71 eV; (+2/+1) at 0.98 eV; (+1/0) at 3.23 eV. That puts (+3/+2) 2.91 eV, (+2/+1) 2.65 eV and (+1/0) 0.40 eV below HSE06's conduction-band bottom. That study's energy at a charge of 0 isn't plain r²SCAN's, whose self-interaction tends to spread a carrier. The trapped electron's energy is taken from its orbital, as calculated in the same structure without that carrier. Not all of that study's levels are settled.", "At a charge of +1, it has 8 O at 2.41 Å and 6 Ce at 2.89 Å. At a charge of +2, with one unpaired electron and 70% of the atoms' spin on one Ag and two O, it has 8 O at 2.15 to 2.44 Å. At a charge of 0, with one unpaired electron and 98% of the atoms' spin on one Ce, it has 8 O at 2.43 Å and 6 Ce at 2.86 to 2.89 Å. At a charge of +3, it has 4 O at 2.02 Å. At a charge of −1, it has 8 O at 2.43 Å and 6 Ce at 2.88 Å.", "The defect's own relaxation in DD-RSH-CAM gained 0.46 eV at +3, 0.06 eV at +2, 0.04 eV at +1, 0.68 eV at 0 and 2.50 eV at −1. With self-interaction taken out, the study in r²SCAN traps an electron 0.40 eV from the conduction-band bottom, at a charge of 0. Methods can differ by half an eV or more on such a carrier, even on one structure.", "The following capture's numbers are only for information, and aren't settled, since its level isn't. At a charge of 0 the defect can capture a hole from the valence-band top, which frees 3.46 eV. The atoms then move, by 1.3 amu^½ Å in mass-weighted distance, and give 0.97 eV to phonons, so the emission peaks at 2.49 eV. Of that relaxation, 0.25 eV is the correction for the cell's size, mostly for the ions' polarisation beyond it. The motion and its forces are only those within the cell. By the forces that set off that motion, the phonons' mean energy is 64 meV, and so the Huang–Rhys factor is 15. That makes the band 0.59 eV wide at half its height in the cold, and 0.64 eV at 300 K. The two states' parabolas cross 1.6 eV up, which is the classical barrier to capture without light. Any error in DD-RSH-CAM's gap passes into these energies.", "Where Ag has a partly filled d or f shell, its levels are less sure, since its starting structures and spins come from semilocal functionals, and a hybrid too can misplace such a shell. Much of the conduction-band bottom lies on Ce, whose 4f levels r²SCAN misplaces, so the defect's levels are less sure than usual.", "No starting structure put a second electron into the first one's distortion, so a state with two may lie lower than any here, which would deepen its level or add one.", "The charge +2 is stable by only 0.03 eV, which is within this method's error, so it may not be stable at all."]}, "run_times": ["HSE06 single point, with a search for lower states, in our DFT code, 2 runs (60 to 61 atoms): 209 to 368 s each on 8 vCPUs (AMD EPYC).", "HSE06 relaxation, with a search for lower states, in our DFT code, 9 runs (60 to 61 atoms): 157 to 10,769 s each on 8 vCPUs (AMD EPYC, Intel Xeon).", "HSE06 band edges of the host in our DFT code (3 atoms): 9 s on 16 vCPUs (AMD EPYC).", "DD-RSH-CAM single point, with a search for lower states, in our DFT code, 2 runs (60 to 61 atoms): 522 to 804 s each on 8 vCPUs (AMD EPYC, Intel Xeon).", "DD-RSH-CAM relaxation, with a search for lower states, in our DFT code, 9 runs (60 to 61 atoms): 226 to 13,675 s each on 8 vCPUs (AMD EPYC, Intel Xeon).", "DD-RSH-CAM band edges of the host in our DFT code (3 atoms): 10 s on 16 vCPUs (AMD EPYC).", "HSE06 single point of a reference in our DFT code (1 atoms): 16 s on 8 vCPUs (AMD EPYC).", "r²SCAN single point, with a search for lower states, in our DFT code, 5 runs (60 to 61 atoms): 41 to 156 s each on 8 vCPUs (AMD EPYC, Intel Xeon).", "r²SCAN single point of a reference in our DFT code (1 atoms): 4 s on 8 vCPUs (AMD EPYC).", "G₀W₀ of the host in our DFT code (3 atoms): 9 s on 16 vCPUs (AMD EPYC).", "G₀W₀ of a doped supercell in our DFT code (61 atoms): 52 s on 16 vCPUs (Intel Xeon)."]}